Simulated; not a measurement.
{"formula": "NaSc2UO6", "space_group": "R3", "property": "effective masses", "method": {"name": "r²SCAN+U without spin–orbit coupling or phonons, as the bare bands' conductivity masses, averaged over each edge's carriers at 300 K", "program": "The DFT code and BoltzTraP2 26.3.1"}, "notes": ["A carrier's mass is the harmonic mean over directions.", "The distance to the next band is the least at one k-point, among the states within 0.1 eV of the edge.", "A density-of-states mass is that of one band with both spins which would hold as many carriers.", "The moments are held in their order, which a real crystal may have lost at 300 K. Another order, even of nearly the same energy, can halve or double a heavy mass.", "Values are capped at 50 mₑ. A heavier mass is only rough, and the interpolation's noise can make it far too light.", "These masses can depend strongly on the U, and with the same U two codes differed by a quarter in one of our tests. Real carriers in such a crystal may hop as small polarons, which are left out.", "In reality an actinide's 5f bands are much changed by spin–orbit coupling and by correlation, which are left out, so the figures for any edge that is made of them are only a rough guide.", "Coordinates of k are in the reciprocal axes of the conventional cell.", "The remaining notes are on the crystal's structure and ground state.", "The ground state's moments on uranium are the spins alone, without the orbital moments that spin–orbit coupling brings. The real moments on uranium, and their order, may be quite different, or they may vanish.", "In our tests on UO₂, CeO₂ and CeF₃, the gap in r²SCAN+U was about 1 to 3 eV too narrow (against the measured gaps in Chen and Kaltsoyannis, J. Phys. Chem. C 126, 11426, 2022; Lukens et al., Chemical Science, 2023; and Itoh et al., Journal of Luminescence, 2009).", "With spin–orbit coupling a gap in r²SCAN+U is usually too narrow, so it needn't be nearer the real one than the gap without.", "r²SCAN+U can choose the wrong magnetic order, or give one to a crystal that really has none."], "caution": "Some of these results are doubtful; see the notes after them.", "structure": {"cell": {"a": 5.573, "c": 14.515}, "sites": [["Na", "3a", 0, 0, 0], ["Sc", "3a", 0, 0, 0.2193], ["Sc", "3a", 0, 0, 0.7277], ["U", "3a", 0, 0, 0.5165], ["O", "9b", 0.034, 0.343, 0.7936], ["O", "9b", 0.0844, 0.7217, 0.2846]], "relaxed_in": "r²SCAN+U (U = 1 eV on uranium)", "starting_structure": "a calculated one from the Alexandria database"}, "values": {"electron_mass_mₑ": 6.4, "electron_masses_by_direction_mₑ": {"in the ab plane": 4.8, "along c": 21}, "electron_density_of_states_mass_mₑ": 12, "effective_density_of_conduction_states_at_300_K_per_cm3": 1e+21, "conduction_bottom_at": "near k = (0.38, −0.23, 0.69)", "distance_to_the_next_conduction_band_of_its_spin_eV": 0.06, "distance_to_the_conduction_bottom_of_the_other_spin_eV": 0.31, "hole_mass_mₑ": "over 50", "hole_masses_by_direction_mₑ": {"in the ab plane": 44, "along c": "over 50"}, "hole_density_of_states_mass_mₑ": 27, "effective_density_of_valence_states_at_300_K_per_cm3": 3.5e+21, "valence_top_at": "near k = (0.3, 0.4, 0.5)", "distance_to_the_next_valence_band_of_its_spin_eV": 1.36, "distance_to_the_valence_top_of_the_other_spin_eV": 1.29}, "ground_state": {"method": "r²SCAN+U", "program": "dft", "energy_above_hull_meV_per_atom": 78, "magnetic_order": "ferromagnetic"}, "notes_on_the_results": {"notes": ["Holes, whose edge lies at a point near k = (0.3, 0.4, 0.5): 44.2 mₑ in the ab plane and 340 along c, with a harmonic mean of 62. Their density-of-states mass, that of one band with both spins which would hold as many carriers as all their valleys do, is 27.0 mₑ. At the edge's own wavevector, the next band of its spin lies 1.47 eV lower. Among the states within 0.1 eV of the edge, that vertical distance falls to about 1.36 eV. The other spin's edge lies about 1.29 eV lower."], "on_the_method": {"known_error": "We have no test on magnets or on bands as narrow as its electrons' and holes', whose masses depend strongly on the functional and the U, and whose real carriers often hop as small polarons."}}, "run_times": {"this_property": ["r²SCAN+U single point with band energies, 6 runs (10 atoms, 400 k-points, spin-polarised): from 35 s (bands at 58 k-points) to 92 s (bands at 307 k-points) on 16 vCPUs (Intel Xeon), summing to 6.1 min.", "BoltzTraP2, band interpolation and Boltzmann transport (10 atoms, 10 bands, 399 irreducible k-points): 13 s on 4 vCPUs (AMD EPYC).", "Together these used 98 vCPU-minutes."]}}